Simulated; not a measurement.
{"formula": "InSn3", "space_group": "P2_1/m", "property": "orbital make-up of the electronic states", "method": {"name": "r²SCAN, with Löwdin's projections of the states", "program": "our DFT code", "known_error": "In our tests on 61 crystals, our DFT code and VASP agreed within 0.05 eV on a centre and 1 point on a share nine times in ten, but another choice of orbitals often changes a share by 10 to 60% of itself, and typically moves a centre by 0.1 eV, or by 0.3 for an early metal's d and 0.7 for a metal's p."}, "notes": ["Our DFT code projects the states on free atoms' orbitals, made orthogonal by Löwdin's method, and our own script averages over energy, so counts and shares are approximate.", "A shell's centre is the mean energy of the middle 80% of its filled states, over all its element's atoms, and its marks are the means around their 10% and 90% points. Its count includes its share of the bonds, so a formally empty shell has one too.", "Energies are from the Fermi level, and states are counted down to −17 eV. A shell may have gaps between its marks, so its centre is a mean and needn't be a level. Weight in a distant band can pull a mark far out, and the centre too.", "Densities of states are of both spins, and are converged to about 5%, except beside narrow peaks and in dips. Those at the Fermi level are averaged over about 0.1 eV, so beside a steep edge they take in its tail.", "The rest of the states lies in shells that aren't named, such as most elements' outer s, or in no orbital, as between the atoms.", "These states are calculated without spin–orbit coupling, which would split In 5p and Sn 5p.", "The remaining notes are on the crystal's structure and ground state.", "r²SCAN puts grey tin, the reference for Sn, about 0.1 eV per atom too far below white tin, the metal (against the real difference in Mehl et al., arXiv:2010.07168). So a metal's formation energy can be about 0.1 eV too high for each Sn atom, as our fit to measured intermetallics also finds, with a wide scatter. That changes its energy above the hull only where elemental Sn is a competing phase."], "caution": "The crystal's structure or ground state is in some doubt; see the notes after the results.", "values": {"filled_shells": {"In 5s": {"electrons_per_atom": 1.4, "centre_eV": -4.6, "lower_mark_eV": -8.3, "upper_mark_eV": -1.1}, "In 5p": {"electrons_per_atom": 1.6, "centre_eV": -3.74, "lower_mark_eV": -9.0, "upper_mark_eV": -0.6}, "Sn 5s": {"electrons_per_atom": 1.6, "centre_eV": -6.73, "lower_mark_eV": -9.9, "upper_mark_eV": -2.0}, "Sn 5p": {"electrons_per_atom": 2.4, "centre_eV": -3.19, "lower_mark_eV": -8.1, "upper_mark_eV": -0.6}}, "states_at_the_fermi_level_per_eV_per_atom": 0.46, "mean_states_per_eV_per_atom_in_ranges_from_the_fermi_level": {"−1.5 to 0 eV": 0.49, "−0.3 to 0 eV": 0.5, "0 to 0.3 eV": 0.44, "0 to 1.5 eV": 0.5}, "shares_at_the_fermi_level_percent": {"Sn 5p": 60, "In 5p": 17, "Sn 5s": 14, "In 5s": 6, "the rest": 3}, "states_at_the_fermi_level_per_eV_per_atom_of_its_element": {"In 5s": 0.11, "In 5p": 0.31, "Sn 5s": 0.087, "Sn 5p": 0.37}}, "structure": {"cell": {"a": 6.684, "b": 3.45, "c": 9.899, "beta": 92.92}, "sites": [["In", "2e", 0.0333, 0.25, 0.3093], ["Sn", "2e", 0.3287, 0.25, 0.5556], ["Sn", "2e", 0.5615, 0.25, 0.1845], ["Sn", "2e", 0.8145, 0.25, 0.9375]], "relaxed_in": "r²SCAN", "starting_structure": "a calculated one from the Alexandria database"}, "ground_state": {"method": "r²SCAN", "program": "our DFT code", "energy_above_hull_meV_per_atom": 156, "magnetic_order": "none"}, "notes_on_the_results": {"notes": ["Within 1.5 eV of the Fermi level the density of states, per eV and atom and averaged over about 0.1 eV, is highest (0.58) at the upper end of that range. Within 1.5 eV of the Fermi level it is lowest (0.43) at +0.10 eV.", "The remaining notes are on the crystal's structure and ground state.", "The crystal's relaxation moved far from the starting structure."]}, "run_times": {"this_property": ["Our DFT code, r²SCAN single point with density of states (8 atoms, 240 k-points, 1,330-point k-mesh for the density of states): 39 s on 16 vCPUs (Intel Xeon)."]}}